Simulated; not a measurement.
{"formula": "La3Pd4Al2", "space_group": "C2/m", "property": "relaxed structure and formation energy", "method": {"name": "r²SCAN", "program": "dft", "known_error": "On alloys and other crystals with few anions or none in our tests, it missed measured formation enthalpies by 0.05 eV per atom and volumes by 1.5% on average. Its competing phases and elements may have used any of our builds. Put on one zero, their energies agreed within 0.13 meV per atom in nine of ten, but about one magnetic run in fifty ended in another state."}, "notes": ["A learned potential took the relaxation's first steps, and DFT finished it. No distortion of lower symmetry was looked for, except any that an order of spins or orbitals brings, so the crystal may be unstable against one.", "The hull is built from a list of measured and predicted phases of these elements, in the same method. Most of those were relaxed by a learned potential and then loosely by DFT, which in a few left the potential's cell as it was.", "In our tests the cohesive energies of 22 transition metals missed by 0.4 eV per atom on average, and a compound carries its elements' errors in proportion.", "The states at the Fermi level are averaged over about 0.1 eV.", "A label such as La1 counts that element's sites, in the structure's order.", "The formation energy is relative to double hcp La, fcc Pd (ferromagnetic in r²SCAN, unlike the real metal; the moments lower that metal by about 10 meV per Pd atom) and fcc Al.", "Our list of phases has no other structure of this formula, so none was compared."], "structure": {"cell": {"a": 10.564, "b": 4.392, "c": 8.818, "beta": 98.43}, "sites": [["La", "2a", 0, 0, 0], ["La", "4i", 0.3789, 0, 0.6167], ["Pd", "4i", 0.0892, 0, 0.6407], ["Pd", "4i", 0.2764, 0, 0.9109], ["Al", "4i", 0.3176, 0, 0.2101]], "relaxed_in": "r²SCAN", "before_relaxation": {"source": "a calculated one from the Alexandria database", "space_group": "C2/m", "cell": {"a": 10.553, "b": 4.413, "c": 8.858, "beta": 98.18}, "sites": [["La", "2a", 0, 0, 0], ["La", "4i", 0.3776, 0, 0.6166], ["Pd", "4i", 0.0877, 0, 0.6404], ["Pd", "4i", 0.2769, 0, 0.9108], ["Al", "4i", 0.3189, 0, 0.211]]}}, "values": {"formation_energy_eV_per_atom": -0.849, "energy_above_hull_meV_per_atom": 25, "cohesive_energy_eV_per_atom": 4.78, "band_gap_eV": 0.0, "states_at_fermi_level_per_eV_per_atom": 0.64, "unenhanced_sommerfeld_coefficient_mJ_per_K2_per_mol_of_atoms": 1.5, "density_g_per_cm3": 7.36, "volume_Å3_per_atom": 22.48, "magnetic_order": "none", "dimensions_of_bonding": 3, "is_polar": false, "nearest_neighbours_Å": {"Pd–Al": 2.58, "La–Pd": 2.95}, "neighbours": {"La1": "8 Pd (2 at 3.13, 4 at 3.24 and 2 at 3.44 Å) and 6 Al (2 at 3.59 and 4 at 3.61 Å)", "La2": "6 Pd at 2.95 to 3.21 Å, 4 Al (1 at 3.34, 2 at 3.52 and 1 at 3.55 Å) and 3 La (1 at 3.51 and 2 at 3.85 Å)", "Pd1": "2 Al at 2.67 Å, 2 Pd at 2.86 and 2.89 Å and 6 La at 3.10 to 3.44 Å", "Pd2": "3 Al (2 at 2.58 and 1 at 2.61 Å), 3 Pd (2 at 2.80 and 1 at 2.86 Å) and 4 La (1 at 2.95, 1 at 3.13 and 2 at 3.24 Å)", "Al": "5 Pd (2 at 2.58, 1 at 2.61 and 2 at 2.67 Å) and 7 La at 3.34 to 3.61 Å [icosahedron]"}, "lowest_mixture_of_other_formulas": [{"formula": "La3Pd4Al4", "space_group": "Immm", "share_of_atoms": 0.407, "formation_energy_eV_per_atom": -0.875, "structure_is_from": "Alexandria"}, {"formula": "LaPd", "space_group": "Cmcm", "share_of_atoms": 0.296, "formation_energy_eV_per_atom": -0.844, "structure_is_from": "the Materials Project"}, {"formula": "LaPd2Al", "space_group": "Pnma", "share_of_atoms": 0.296, "formation_energy_eV_per_atom": -0.905, "structure_is_by_analogy": true}], "energy_above_that_mixture_meV_per_atom": 25}, "notes_on_the_results": {"notes": ["The relaxed crystal is itself among the listed phases, one from OQMD.", "No lower state came from starting with parallel or opposed spins."]}, "run_times": {"relaxation_and_ground_state": ["The learned potential PET-MAD, first guess at the structure, which DFT may not use (9 atoms): 10 s on 4 vCPUs (AMD EPYC).", "r²SCAN single point, 3 runs (9 atoms): from 9 s (192 k-points, light settings) to 25 s (60 k-points, spin-polarised) on 4 vCPUs (AMD EPYC), summing to 45 s.", "r²SCAN single point, 9 runs: from 9 s to 36 s (both of those: 9 atoms, 180 k-points, spin-polarised, light settings) on 16 vCPUs (AMD EPYC), summing to 2.9 min.", "r²SCAN relaxation (9 atoms, 200 k-points, 6 steps): 15 s on 16 vCPUs (AMD EPYC).", "r²SCAN single point with band energies (9 atoms, 225 k-points, bands at 324 k-points): 22 s on 16 vCPUs (AMD EPYC).", "Together these used 59 vCPU-minutes."]}}